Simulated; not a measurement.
{"formula": "Y2MgS4", "space_group": "Fd-3m", "property": "point defect", "of": {"defect": "interstitial S"}, "method": {"name": "HSE06 supercell at one k-point, with the atoms held where r²SCAN left them after a search in PBEsol, and corrected for its size", "program": "VASP 6.6.1, with our DFT code for the band gap and the permittivities, and pydefect 0.10.1 for the correction"}, "notes": ["VASP then ran HSE06 on six of the defect's structures and on the perfect cell, with the atoms held. Those are the states that were stable in r²SCAN or might become so, and the hybrid hasn't tested any other charge. The valence-band top is the perfect cell's highest level, moved by r²SCAN's step from its k-point to the true top, and the gap of 2.8 eV is HSE06's by our DFT code.", "Each charge's spin was chosen at a k-point that splits degenerate levels, and in PBEsol unless another came close there, so a higher one may be the true one. Only its likeliest places were calculated, so a lower one may have been missed. Only the nearest neighbours are listed, so longer bonds may be left out.", "The remaining notes are on the crystal's structure and ground state.", "The gap in r²SCAN is typically 20 to 30% too narrow, by our tests."], "caution": "Some of these results are doubtful; see the notes after them.", "values": {"host_band_gap_eV": 2.78, "stable_charges": [2, 1, 0, -2], "transition_levels": [{"charges": "+2/+1", "above_valence_band_eV": 0.5, "below_conduction_band_eV": 2.29}, {"charges": "+1/0", "above_valence_band_eV": 0.62, "below_conduction_band_eV": 2.16}, {"charges": "0/-2", "above_valence_band_eV": 2.78, "below_conduction_band_eV": 0.0}]}, "structure": {"origin_choice": 2, "cell": {"a": 11.141}, "sites": [["Y", "16c", 0, 0, 0], ["Mg", "8b", 0.375, 0.375, 0.375], ["S", "32e", 0.2456, 0.2456, 0.2456]], "relaxed_in": "r²SCAN", "starting_structure": "a calculated one from the Materials Project"}, "ground_state": {"method": "r²SCAN", "program": "our DFT code", "energy_above_hull_meV_per_atom": 11, "magnetic_order": "none"}, "notes_on_the_results": {"notes": ["Charges from +2 to −2 were calculated, in a supercell of 56 atoms whose images lie 11.1 Å apart. There, at one mean-value k-point, away from Γ, VASP relaxed 16 defect structures with PBEsol, and then, with r²SCAN, the best at each charge that the defect held. A relaxation stops, often at its first step in the second functional, once it is predicted to gain under 4 meV more in the first or 8 meV in the second, and that gain is counted. One that runs out of steps may have up to 50 meV left. The size correction (after Kumagai and Oba) uses a static permittivity of 11.8.", "As the Fermi level rises through the gap, the defect's charge goes from +2 to +1, then 0, then −2. (+2/+1) lies 0.50 eV above the valence-band top and 2.29 eV below the conduction-band bottom. (+1/0) lies 0.62 eV above the valence-band top and 2.16 eV below the conduction-band bottom. (0/−2) lies 2.78 eV above the valence-band top and 0.00 eV below the conduction-band bottom. It takes more than one electron at once (negative U), and there the charge −1 lies 0.44 eV higher.", "Counting from the valence-band top, the study from r²SCAN's energies, in the same gap, has (+2/+1) at 0.35 eV; (+1/0) at 0.74 eV; (0/−2) at 2.75 eV.", "At a charge of −2, it has 2 Mg at 2.40 to 2.49 Å, 2 Y at 2.68 Å and 3 S at 2.78 to 2.92 Å. At a charge of 0, it has 1 S at 2.11 Å, and one S atom has moved 1.1 Å away from it. At a charge of +1, with one unpaired electron and 68% of the atoms' spin on two S, it has 1 S at 2.05 Å, and one S atom has moved 1.1 Å away from it. At a charge of +2, it has 2 S at 2.08 to 2.19 Å, and one S atom has moved 0.9 Å off its site.", "That near the conduction-band bottom, and at so high a charge, (0/−2) may not lie in the gap at all, given the error of the correction for the cell's size.", "The charge +1 is stable by only 0.06 eV, which is within this method's error, so it may not be stable at all. HSE06 often makes so wide a gap too narrow, by a few tenths of an eV or, in the widest, by over 2 eV, so levels may lie further from one edge or both than is given, and one just inside the true gap may be missed."], "on_the_method": {"known_error": "This sort of defect wasn't checked systematically, but donors' levels deeper than 0.1 eV were 0.3 eV from measured ones on average, and anion vacancies' 0.5 eV."}}, "run_times": {"this_property": ["Our DFT code, r²SCAN single point (14 atoms, 3×3×3 k-mesh): 5 s on 4 vCPUs (Intel Xeon).", "Our DFT code, HSE06 single point (14 atoms, 3×3×3 k-mesh): 12 s on 16 vCPUs (AMD EPYC).", "Our DFT code, r²SCAN single point with band energies (14 atoms, 4×4×4 k-mesh, bands at 4 k-points): 7 s on 4 vCPUs (Intel Xeon).", "Our DFT code, r²SCAN DFPT Γ-point phonons, permittivity and Born charges with their ground state (14 atoms, 4×4×4 k-mesh, further k-points of its own for the field's response): 35 s on 16 vCPUs (AMD EPYC).", "pydefect, finite-size charge corrections, 29 runs: 2 to 5 s each on 4 vCPUs (AMD EPYC), summing to 76 s.", "Its runs, timed or not, include those on the perfect crystal, and the semilocal search for the defect's structures."]}}